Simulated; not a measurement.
{"material": "amorphous Ga₂Ti₂O₇ on GaN", "family": "amorphous insulators on GaN and silicon carbide", "design": {"channel": "GaN", "host": "Ti", "guest": "Ga", "share": 0.5, "nitrogen": 0}, "what": "one periodic stack of amorphous Ga₂Ti₂O₇ and GaN(0001), with two interfaces", "formula": "Ga142Ti22H18N120O86", "method": "Quenched from the melt with the learned potential PET-MAD, and partly relaxed in r²SCAN with the channel's inner planes held. The barriers use this stack's line-up, HSE06 edges for the channel, and dielectric-dependent PBE0 edges for the vibrating glass. The channel is two mirrored halves, whose backs are capped with hydrogen and face each other across a gap.", "check_against_measurements": {"summary": "Barriers for holes were compared with 18 photoemission values from three groups, mostly of simple oxides on GaN. A change of insulator within one group's values was 0.63 eV off, against 1.03 eV for predicting no change, but among the metal oxides alone it was hardly better than predicting no change. Barriers for electrons failed the same check (1.6 eV off, no better than no change), and oxynitrides, the interface's own dipole and the other properties are unchecked.", "properties": {"barrier for holes": {"bar": "missed, with an error in a change of 0.63 eV, where 0.5 was allowed and predicting no change gives 1.03", "least_change_taken_as_resolved": "0.65 eV"}}, "failed": {"barrier for electrons": "an error in a change of 1.63 eV, against a bar of 0.50 and 1.60 for predicting no change"}}, "known_limit": "Against 12 measured cases on GaN and SiC, ten of this method's conduction edges were within about 0.8 eV, as often high as low. MgO's was about 3 eV too low, and that of an oxide of Al and Ti 1.5 eV too high. So a change in the barrier for electrons between insulators was no better than predicting none.", "caveats": ["By our own rule, a cell is partly crystallised if its cations' strongest Bragg peak is over half a perfect crystal's. Glassy ones have 0.15 to 0.4 of it, and some lie between.", "The hybrid's gaps of these glasses can miss those of real films by about 2 eV either way. Silica's is 9.9 eV against a measured 8.9 (Afanas'ev and Stesmans, 2000), and MgO's barriers on GaN are 2.3 eV for holes and 0.1 for electrons, against a measured 1.2 and 2.8 (Supardan and colleagues, 2019)."], "against_photoemission": "This very pair wasn't compared. In the check's Ga₂O₃ on GaN, the insulator's conduction edge over the channel's valence edge is 0.38 eV below one group's measured value, and the barrier for holes is within 0.1 eV of one group's measured value. In the check's TiO₂ on GaN, the insulator's conduction edge over the channel's valence edge is 0.53 eV above one group's measured value, and the barrier for holes is 0.34 eV above one group's measured value. This design may miss by another amount.", "quench_ps": 14.4, "partly_crystallised": false, "strongest_bragg_peak_of_the_cations": 0.367, "barriers_ev": {"electrons": 0.954, "holes": 1.254}, "r2scan_gap_at_one_k_point_ev": 2.183, "largest_force_left_ev_angstrom": 0.063, "structure_from_learned_potential": {"lattice_angstrom": [[9.567, 5.524, 0.0], [-9.567, 5.524, 0.0], [0.0, 0.0, 47.504]], "sites_fractional": [["Ga", 0.9966, 0.5006, 0.5887], ["Ga", 0.167, 0.8334, 0.5899], ["Ga", 0.9997, 0.0037, 0.59], ["Ga", 0.1709, 0.3348, 0.5904], ["Ga", 0.3277, 0.6628, 0.5909], ["Ga", 0.331, 0.1649, 0.5893], ["Ga", 0.5027, 0.5062, 0.5918], ["Ga", 0.6697, 0.8358, 0.59], ["Ga", 0.499, 0.0032, 0.5911], ["Ga", 0.6673, 0.3344, 0.591], ["Ga", 0.8309, 0.6646, 0.5905], ["Ga", 0.8301, 0.1668, 0.5902], ["N", 0.165, 0.6671, 0.5761], ["N", 0.3324, 0.9989, 0.5762], ["N", 0.166, 0.1667, 0.5761], ["N", 0.3358, 0.5018, 0.5767], ["N", 0.4982, 0.8332, 0.5791], ["N", 0.4992, 0.3357, 0.5786], ["N", 0.6675, 0.6686, 0.5766], ["N", 0.8339, 0.0032, 0.5762], ["N", 0.6654, 0.1675, 0.5766], ["N", 0.8305, 0.5003, 0.5759], ["N", 0.9989, 0.8344, 0.5784], ["N", 0.0007, 0.3332, 0.5782], ["Ga", 0.167, 0.667, 0.5356], ["Ga", 0.3334, 0.9997, 0.5357], ["Ga", 0.1665, 0.1667, 0.5356], ["Ga", 0.3342, 0.5004, 0.5361], ["Ga", 0.4996, 0.8333, 0.5368], ["Ga", 0.5003, 0.3343, 0.5366], ["Ga", 0.6666, 0.6665, 0.536], ["Ga", 0.8335, 0.0004, 0.5357], ["Ga", 0.6664, 0.1668, 0.5359], ["Ga", 0.8325, 0.4999, 0.5355], ["Ga", 0.9997, 0.8333, 0.5364], ["Ga", 0.0003, 0.3329, 0.5363], ["N", 0.0, 0.5, 0.5225], ["N", 0.1667, 0.8333, 0.5225], ["N", 0.0, 0.0, 0.5225], ["N", 0.1667, 0.3333, 0.5225], ["N", 0.3333, 0.6667, 0.5225], ["N", 0.3333, 0.1667, 0.5225], ["N", 0.5, 0.5, 0.5225], ["N", 0.6667, 0.8333, 0.5225], ["N", 0.5, 0.0, 0.5225], ["N", 0.6667, 0.3333, 0.5225], ["N", 0.8333, 0.6667, 0.5225], ["N", 0.8333, 0.1667, 0.5225], ["Ga", 0.0, 0.5, 0.4813], ["Ga", 0.1667, 0.8333, 0.4813], ["Ga", 0.0, 0.0, 0.4813], ["Ga", 0.1667, 0.3333, 0.4813], ["Ga", 0.3333, 0.6667, 0.4813], ["Ga", 0.3333, 0.1667, 0.4813], ["Ga", 0.5, 0.5, 0.4813], ["Ga", 0.6667, 0.8333, 0.4813], ["Ga", 0.5, 0.0, 0.4813], ["Ga", 0.6667, 0.3333, 0.4813], ["Ga", 0.8333, 0.6667, 0.4813], ["Ga", 0.8333, 0.1667, 0.4813], ["N", 0.1667, 0.6667, 0.4678], ["N", 0.3333, 1.0, 0.4678], ["N", 0.1667, 0.1667, 0.4678], ["N", 0.3333, 0.5, 0.4678], ["N", 0.5, 0.8333, 0.4678], ["N", 0.5, 0.3333, 0.4678], ["N", 0.6667, 0.6667, 0.4678], ["N", 0.8333, 1.0, 0.4678], ["N", 0.6667, 0.1667, 0.4678], ["N", 0.8333, 0.5, 0.4678], ["N", 0.0, 0.8333, 0.4678], ["N", 1.0, 0.3333, 0.4678], ["Ga", 0.1667, 0.6667, 0.4266], ["Ga", 0.3333, 1.0, 0.4266], ["Ga", 0.1667, 0.1667, 0.4266], ["Ga", 0.3333, 0.5, 0.4266], ["Ga", 0.5, 0.8333, 0.4266], ["Ga", 0.5, 0.3333, 0.4266], ["Ga", 0.6667, 0.6667, 0.4266], ["Ga", 0.8333, 1.0, 0.4266], ["Ga", 0.6667, 0.1667, 0.4266], ["Ga", 0.8333, 0.5, 0.4266], ["Ga", 0.0, 0.8333, 0.4266], ["Ga", 1.0, 0.3333, 0.4266], ["N", 0.0, 0.5, 0.4131], ["N", 0.1667, 0.8333, 0.4131], ["N", 0.0, 0.0, 0.4131], ["N", 0.1667, 0.3333, 0.4131], ["N", 0.3333, 0.6667, 0.4131], ["N", 0.3333, 0.1667, 0.4131], ["N", 0.5, 0.5, 0.4131], ["N", 0.6667, 0.8333, 0.4131], ["N", 0.5, 0.0, 0.4131], ["N", 0.6667, 0.3333, 0.4131], ["N", 0.8333, 0.6667, 0.4131], ["N", 0.8333, 0.1667, 0.4131], ["Ga", 0.0, 0.5, 0.3719], ["Ga", 0.1667, 0.8333, 0.3719], ["Ga", 0.0, 0.0, 0.3719], ["Ga", 0.1667, 0.3333, 0.3719], ["Ga", 0.3333, 0.6667, 0.3719], ["Ga", 0.3333, 0.1667, 0.3719], ["Ga", 0.5, 0.5, 0.3719], ["Ga", 0.6667, 0.8333, 0.3719], ["Ga", 0.5, 0.0, 0.3719], ["Ga", 0.6667, 0.3333, 0.3719], ["Ga", 0.8333, 0.6667, 0.3719], ["Ga", 0.8333, 0.1667, 0.3719], ["N", 0.1667, 0.6667, 0.3585], ["N", 0.3333, 1.0, 0.3585], ["N", 0.1667, 0.1667, 0.3585], ["N", 0.3333, 0.5, 0.3585], ["N", 0.5, 0.8333, 0.3585], ["N", 0.5, 0.3333, 0.3585], ["N", 0.6667, 0.6667, 0.3585], ["N", 0.8333, 1.0, 0.3585], ["N", 0.6667, 0.1667, 0.3585], ["N", 0.8333, 0.5, 0.3585], ["N", 0.0, 0.8333, 0.3585], ["N", 1.0, 0.3333, 0.3585], ["H", 0.3333, 1.0, 0.337], ["H", 0.1667, 0.1667, 0.337], ["H", 0.3333, 0.5, 0.337], ["H", 0.5, 0.8333, 0.337], ["H", 0.6667, 0.6667, 0.337], ["H", 0.6667, 0.1667, 0.337], ["H", 0.8333, 0.5, 0.337], ["H", 0.0, 0.8333, 0.337], ["H", 1.0, 0.3333, 0.337], ["Ga", 0.0009, 0.5017, 0.0012], ["Ga", 0.1654, 0.8342, 0.0007], ["Ga", 0.9979, 0.0038, 0.9997], ["Ga", 0.1679, 0.3342, 0.0013], ["Ga", 0.3298, 0.6678, 0.0005], ["Ga", 0.3312, 0.1646, 0.9995], ["Ga", 0.4999, 0.5036, 0.9998], ["Ga", 0.6678, 0.8393, 0.0], ["Ga", 0.4949, 0.0006, 0.9991], ["Ga", 0.6705, 0.3324, 0.9959], ["Ga", 0.8293, 0.6654, 0.0015], ["Ga", 0.8369, 0.1712, 0.0003], ["N", 0.1654, 0.6679, 0.0144], ["N", 0.3311, 0.0004, 0.0143], ["N", 0.1668, 0.167, 0.0142], ["N", 0.3338, 0.5027, 0.0139], ["N", 0.498, 0.8354, 0.0129], ["N", 0.5035, 0.3353, 0.0108], ["N", 0.6644, 0.6707, 0.0138], ["N", 0.8318, 0.0024, 0.014], ["N", 0.6653, 0.1671, 0.0123], ["N", 0.8311, 0.4971, 0.0132], ["N", 0.9969, 0.8344, 0.0128], ["N", 0.0021, 0.3365, 0.0145], ["Ga", 0.1667, 0.6668, 0.055], ["Ga", 0.3335, 0.0002, 0.0547], ["Ga", 0.1669, 0.1665, 0.0547], ["Ga", 0.3334, 0.5004, 0.0547], ["Ga", 0.5, 0.8341, 0.0542], ["Ga", 0.5011, 0.3334, 0.0533], ["Ga", 0.666, 0.6675, 0.0547], ["Ga", 0.8332, 0.0003, 0.0547], ["Ga", 0.6663, 0.1671, 0.0537], ["Ga", 0.8325, 0.4984, 0.0544], ["Ga", 0.9999, 0.8339, 0.0543], ["Ga", 0.0003, 0.3336, 0.055], ["N", 0.0, 0.5, 0.0681], ["N", 0.1667, 0.8333, 0.0681], ["N", 0.0, 0.0, 0.0681], ["N", 0.1667, 0.3333, 0.0681], ["N", 0.3333, 0.6667, 0.0681], ["N", 0.3333, 0.1667, 0.0681], ["N", 0.5, 0.5, 0.0681], ["N", 0.6667, 0.8333, 0.0681], ["N", 0.5, 0.0, 0.0681], ["N", 0.6667, 0.3333, 0.0681], ["N", 0.8333, 0.6667, 0.0681], ["N", 0.8333, 0.1667, 0.0681], ["Ga", 0.0, 0.5, 0.1093], ["Ga", 0.1667, 0.8333, 0.1093], ["Ga", 0.0, 0.0, 0.1093], ["Ga", 0.1667, 0.3333, 0.1093], ["Ga", 0.3333, 0.6667, 0.1093], ["Ga", 0.3333, 0.1667, 0.1093], ["Ga", 0.5, 0.5, 0.1093], ["Ga", 0.6667, 0.8333, 0.1093], ["Ga", 0.5, 0.0, 0.1093], ["Ga", 0.6667, 0.3333, 0.1093], ["Ga", 0.8333, 0.6667, 0.1093], ["Ga", 0.8333, 0.1667, 0.1093], ["N", 0.1667, 0.6667, 0.1228], ["N", 0.3333, 1.0, 0.1228], ["N", 0.1667, 0.1667, 0.1228], ["N", 0.3333, 0.5, 0.1228], ["N", 0.5, 0.8333, 0.1228], ["N", 0.5, 0.3333, 0.1228], ["N", 0.6667, 0.6667, 0.1228], ["N", 0.8333, 1.0, 0.1228], ["N", 0.6667, 0.1667, 0.1228], ["N", 0.8333, 0.5, 0.1228], ["N", 0.0, 0.8333, 0.1228], ["N", 1.0, 0.3333, 0.1228], ["Ga", 0.1667, 0.6667, 0.164], ["Ga", 0.3333, 1.0, 0.164], ["Ga", 0.1667, 0.1667, 0.164], ["Ga", 0.3333, 0.5, 0.164], ["Ga", 0.5, 0.8333, 0.164], ["Ga", 0.5, 0.3333, 0.164], ["Ga", 0.6667, 0.6667, 0.164], ["Ga", 0.8333, 1.0, 0.164], ["Ga", 0.6667, 0.1667, 0.164], ["Ga", 0.8333, 0.5, 0.164], ["Ga", 0.0, 0.8333, 0.164], ["Ga", 1.0, 0.3333, 0.164], ["N", 0.0, 0.5, 0.1775], ["N", 0.1667, 0.8333, 0.1775], ["N", 0.0, 0.0, 0.1775], ["N", 0.1667, 0.3333, 0.1775], ["N", 0.3333, 0.6667, 0.1775], ["N", 0.3333, 0.1667, 0.1775], ["N", 0.5, 0.5, 0.1775], ["N", 0.6667, 0.8333, 0.1775], ["N", 0.5, 0.0, 0.1775], ["N", 0.6667, 0.3333, 0.1775], ["N", 0.8333, 0.6667, 0.1775], ["N", 0.8333, 0.1667, 0.1775], ["Ga", 0.0, 0.5, 0.2187], ["Ga", 0.1667, 0.8333, 0.2187], ["Ga", 0.0, 0.0, 0.2187], ["Ga", 0.1667, 0.3333, 0.2187], ["Ga", 0.3333, 0.6667, 0.2187], ["Ga", 0.3333, 0.1667, 0.2187], ["Ga", 0.5, 0.5, 0.2187], ["Ga", 0.6667, 0.8333, 0.2187], ["Ga", 0.5, 0.0, 0.2187], ["Ga", 0.6667, 0.3333, 0.2187], ["Ga", 0.8333, 0.6667, 0.2187], ["Ga", 0.8333, 0.1667, 0.2187], ["N", 0.1667, 0.6667, 0.2322], ["N", 0.3333, 1.0, 0.2322], ["N", 0.1667, 0.1667, 0.2322], ["N", 0.3333, 0.5, 0.2322], ["N", 0.5, 0.8333, 0.2322], ["N", 0.5, 0.3333, 0.2322], ["N", 0.6667, 0.6667, 0.2322], ["N", 0.8333, 1.0, 0.2322], ["N", 0.6667, 0.1667, 0.2322], ["N", 0.8333, 0.5, 0.2322], ["N", 0.0, 0.8333, 0.2322], ["N", 1.0, 0.3333, 0.2322], ["H", 0.3333, 1.0, 0.2536], ["H", 0.1667, 0.1667, 0.2536], ["H", 0.3333, 0.5, 0.2536], ["H", 0.5, 0.8333, 0.2536], ["H", 0.6667, 0.6667, 0.2536], ["H", 0.6667, 0.1667, 0.2536], ["H", 0.8333, 0.5, 0.2536], ["H", 0.0, 0.8333, 0.2536], ["H", 1.0, 0.3333, 0.2536], ["O", 0.805, 0.638, 0.6292], ["O", 0.4927, 0.8135, 0.7174], ["O", 0.4766, 0.103, 0.6763], ["O", 0.005, 0.2051, 0.9197], ["Ga", 0.6137, 0.1439, 0.937], ["O", 0.2123, 0.3312, 0.6279], ["O", 0.6447, 0.2101, 0.8618], ["O", 0.1775, 0.3733, 0.8043], ["O", 0.395, 0.962, 0.7406], ["O", 0.3314, 0.6785, 0.9609], ["O", 0.8576, 0.1931, 0.9622], ["Ti", 0.1684, 0.2, 0.7821], ["Ti", 0.984, 0.3245, 0.7856], ["O", 0.0139, 0.849, 0.868], ["Ga", 0.6835, 0.6831, 0.6504], ["O", 0.0142, 0.1644, 0.6732], ["Ga", 0.1429, 0.2765, 0.8929], ["Ti", 0.3162, 0.9917, 0.6519], ["O", 0.7152, 0.8491, 0.6278], ["Ga", 0.1696, 0.6669, 0.9406], ["O", 0.6978, 0.0349, 0.6756], ["Ga", 0.3418, 0.5029, 0.6486], ["O", 0.1398, 0.3995, 0.8665], ["O", 0.5318, 0.4623, 0.7185], ["Ga", 0.9989, 0.7076, 0.8443], ["O", 0.2223, 0.6701, 0.7305], ["O", 0.4711, 0.6218, 0.9121], ["O", 0.3587, 0.3415, 0.7782], ["O", 0.1042, 0.5122, 0.9144], ["O", 0.7863, 0.2184, 0.7781], ["O", 0.2061, 0.0379, 0.6735], ["O", 0.3272, 0.1022, 0.8575], ["O", 0.9826, 0.5226, 0.6269], ["O", 0.0994, 0.1158, 0.8163], ["O", 0.852, 0.9067, 0.9126], ["O", 0.0167, 0.5057, 0.9619], ["O", 0.1848, 0.8233, 0.6292], ["Ga", 0.1587, 0.1567, 0.9446], ["Ti", 0.7923, 0.3381, 0.8417], ["O", 0.4633, 0.0976, 0.9104], ["O", 0.1502, 0.9995, 0.9201], ["Ti", 0.6244, 0.1059, 0.7646], ["O", 0.8621, 0.8833, 0.78], ["O", 0.5924, 0.9244, 0.7709], ["Ga", 0.3171, 0.9938, 0.7729], ["O", 0.8809, 0.682, 0.8128], ["O", 0.7027, 0.0625, 0.9194], ["O", 0.022, 0.2019, 0.7666], ["O", 0.6906, 0.3369, 0.6292], ["Ti", 0.3916, 0.5349, 0.7967], ["Ti", 0.7861, 0.5247, 0.9357], ["O", 0.6936, 0.3251, 0.955], ["O", 0.4738, 0.0182, 0.9609], ["O", 0.7723, 0.849, 0.6761], ["O", 0.1654, 0.327, 0.9626], ["Ti", 0.0067, 0.8452, 0.7881], ["Ti", 0.7108, 0.5759, 0.7201], ["Ga", 0.7068, 0.54, 0.8005], ["Ga", 0.5, 0.7105, 0.9461], ["Ga", 0.1395, 0.0206, 0.8479], ["Ga", 0.6513, 0.1693, 0.6513], ["Ti", 0.6702, 0.8965, 0.6997], ["O", 0.3043, 0.3297, 0.6727], ["O", 0.03, 0.7518, 0.7611], ["O", 0.6623, 0.8554, 0.9605], ["Ga", 0.8069, 0.3421, 0.7126], ["O", 0.2913, 0.3066, 0.9149], ["O", 0.9857, 0.0277, 0.9618], ["O", 0.7981, 0.1381, 0.6293], ["Ga", 0.3894, 0.7844, 0.7542], ["O", 0.6463, 0.1936, 0.7288], ["O", 0.0867, 0.1444, 0.8656], ["O", 0.4199, 0.6406, 0.7669], ["O", 0.4321, 0.9222, 0.8497], ["O", 0.2749, 0.613, 0.6282], ["Ga", 0.461, 0.101, 0.7136], ["Ga", 0.4965, 0.3171, 0.7618], ["Ga", 0.9806, 0.8491, 0.9067], ["O", 0.7785, 0.9934, 0.73], ["O", 0.9121, 0.5019, 0.8617], ["Ti", 0.8391, 0.017, 0.6498], ["O", 0.6679, 0.476, 0.7634], ["Ti", 0.4635, 0.0785, 0.8705], ["O", 0.4504, 0.6456, 0.6762], ["O", 0.3026, 0.1402, 0.9615], ["O", 0.1771, 0.512, 0.6779], ["O", 0.1271, 0.879, 0.82], ["Ti", 0.8282, 0.0222, 0.9347], ["O", 0.3893, 0.2048, 0.7298], ["O", 0.0011, 0.038, 0.6289], ["O", 0.7081, 0.7326, 0.7324], ["O", 0.9242, 0.2848, 0.8258], ["O", 0.2945, 0.1215, 0.6273], ["O", 0.1554, 0.6799, 0.8504], ["Ti", 0.8277, 0.5064, 0.6538], ["O", 0.7813, 0.6175, 0.9646], ["Ti", 0.331, 0.6892, 0.695], ["O", 0.7647, 0.3326, 0.6755], ["Ti", 0.7238, 0.8659, 0.7579], ["O", 0.4869, 0.5312, 0.9615], ["Ga", 0.0874, 0.5299, 0.8764], ["O", 0.5147, 0.5497, 0.6304], ["O", 0.3653, 0.6551, 0.822], ["Ti", 0.4631, 0.4665, 0.9246], ["Ti", 0.2955, 0.9698, 0.9349], ["O", 0.1744, 0.0311, 0.7726], ["O", 0.6265, 0.4742, 0.9156], ["O", 0.7149, 0.3953, 0.8177], ["O", 0.7282, 0.5792, 0.6796], ["Ga", 0.0211, 0.3473, 0.9455], ["Ga", 0.0401, 0.6063, 0.7437], ["O", 0.4947, 0.1578, 0.7801], ["Ti", 0.1725, 0.1627, 0.6522], ["O", 0.2621, 0.8191, 0.9151], ["Ga", 0.3565, 0.3295, 0.7091], ["O", 0.0244, 0.4873, 0.7724], ["O", 0.9596, 0.3267, 0.7172], ["O", 0.8626, 0.523, 0.7251], ["O", 0.5596, 0.5668, 0.8082], ["O", 0.2921, 0.8001, 0.6735], ["O", 0.2086, 0.3381, 0.7233], ["O", 0.3171, 0.8373, 0.7881], ["O", 0.4918, 0.0331, 0.6292], ["O", 0.1749, 0.8208, 0.9625], ["Ga", 0.0801, 0.2625, 0.8369], ["O", 0.9934, 0.6146, 0.6729], ["Ti", 0.1381, 0.6493, 0.6494], ["Ti", 0.3155, 0.7818, 0.827], ["Ti", 0.0921, 0.3308, 0.6963], ["O", 0.9306, 0.6655, 0.9166]]}, "structure_after_r2scan": {"lattice_angstrom": [[9.567, 5.524, 0.0], [-9.567, 5.524, 0.0], [0.0, 0.0, 47.504]], "sites_fractional": [["Ga", 0.9978, 0.4996, 0.5888], ["Ga", 0.1688, 0.8324, 0.5896], ["Ga", 0.001, 0.001, 0.5898], ["Ga", 0.1703, 0.3304, 0.5902], ["Ga", 0.3288, 0.6603, 0.5912], ["Ga", 0.333, 0.1631, 0.5896], ["Ga", 0.5028, 0.5039, 0.5923], ["Ga", 0.6711, 0.834, 0.5905], ["Ga", 0.5013, 0.0021, 0.591], ["Ga", 0.6697, 0.3335, 0.5918], ["Ga", 0.8306, 0.662, 0.5915], ["Ga", 0.8318, 0.165, 0.5907], ["N", 0.1671, 0.6659, 0.5763], ["N", 0.3343, 0.9976, 0.5763], ["N", 0.1677, 0.164, 0.576], ["N", 0.3358, 0.4991, 0.577], ["N", 0.4993, 0.8311, 0.5793], ["N", 0.501, 0.3345, 0.5791], ["N", 0.6675, 0.6662, 0.5771], ["N", 0.8352, 0.0014, 0.5764], ["N", 0.6674, 0.1668, 0.5769], ["N", 0.8314, 0.4989, 0.5762], ["N", 0.9993, 0.8311, 0.5786], ["N", 0.0016, 0.332, 0.5783], ["Ga", 0.1672, 0.6668, 0.5357], ["Ga", 0.3337, 0.9997, 0.5356], ["Ga", 0.1668, 0.1664, 0.5356], ["Ga", 0.3342, 0.5001, 0.5362], ["Ga", 0.4998, 0.8331, 0.5369], ["Ga", 0.5007, 0.3343, 0.5369], ["Ga", 0.6666, 0.6663, 0.5362], ["Ga", 0.8335, 0.0004, 0.5358], ["Ga", 0.6668, 0.167, 0.5361], ["Ga", 0.8325, 0.4999, 0.5358], ["Ga", 0.9994, 0.8326, 0.5365], ["Ga", 0.0002, 0.3328, 0.5364], ["N", 0.0, 0.5, 0.5225], ["N", 0.1667, 0.8333, 0.5225], ["N", 0.0, 0.0, 0.5225], ["N", 0.1667, 0.3333, 0.5225], ["N", 0.3333, 0.6667, 0.5225], ["N", 0.3333, 0.1667, 0.5225], ["N", 0.5, 0.5, 0.5225], ["N", 0.6667, 0.8333, 0.5225], ["N", 0.5, 0.0, 0.5225], ["N", 0.6667, 0.3333, 0.5225], ["N", 0.8333, 0.6667, 0.5225], ["N", 0.8333, 0.1667, 0.5225], ["Ga", 0.0, 0.5, 0.4813], ["Ga", 0.1667, 0.8333, 0.4813], ["Ga", 0.0, 0.0, 0.4813], ["Ga", 0.1667, 0.3333, 0.4813], ["Ga", 0.3333, 0.6667, 0.4813], ["Ga", 0.3333, 0.1667, 0.4813], ["Ga", 0.5, 0.5, 0.4813], ["Ga", 0.6667, 0.8333, 0.4813], ["Ga", 0.5, 0.0, 0.4813], ["Ga", 0.6667, 0.3333, 0.4813], ["Ga", 0.8333, 0.6667, 0.4813], ["Ga", 0.8333, 0.1667, 0.4813], ["N", 0.1667, 0.6667, 0.4678], ["N", 0.3333, 1.0, 0.4678], ["N", 0.1667, 0.1667, 0.4678], ["N", 0.3333, 0.5, 0.4678], ["N", 0.5, 0.8333, 0.4678], ["N", 0.5, 0.3333, 0.4678], ["N", 0.6667, 0.6667, 0.4678], ["N", 0.8333, 1.0, 0.4678], ["N", 0.6667, 0.1667, 0.4678], ["N", 0.8333, 0.5, 0.4678], ["N", 0.0, 0.8333, 0.4678], ["N", 1.0, 0.3333, 0.4678], ["Ga", 0.1667, 0.6667, 0.4266], ["Ga", 0.3333, 1.0, 0.4266], ["Ga", 0.1667, 0.1667, 0.4266], ["Ga", 0.3333, 0.5, 0.4266], ["Ga", 0.5, 0.8333, 0.4266], ["Ga", 0.5, 0.3333, 0.4266], ["Ga", 0.6667, 0.6667, 0.4266], ["Ga", 0.8333, 1.0, 0.4266], ["Ga", 0.6667, 0.1667, 0.4266], ["Ga", 0.8333, 0.5, 0.4266], ["Ga", 0.0, 0.8333, 0.4266], ["Ga", 1.0, 0.3333, 0.4266], ["N", 0.0, 0.5, 0.4131], ["N", 0.1667, 0.8333, 0.4131], ["N", 0.0, 0.0, 0.4131], ["N", 0.1667, 0.3333, 0.4131], ["N", 0.3333, 0.6667, 0.4131], ["N", 0.3333, 0.1667, 0.4131], ["N", 0.5, 0.5, 0.4131], ["N", 0.6667, 0.8333, 0.4131], ["N", 0.5, 0.0, 0.4131], ["N", 0.6667, 0.3333, 0.4131], ["N", 0.8333, 0.6667, 0.4131], ["N", 0.8333, 0.1667, 0.4131], ["Ga", 0.0, 0.5, 0.3719], ["Ga", 0.1667, 0.8333, 0.3719], ["Ga", 0.0, 0.0, 0.3719], ["Ga", 0.1667, 0.3333, 0.3719], ["Ga", 0.3333, 0.6667, 0.3719], ["Ga", 0.3333, 0.1667, 0.3719], ["Ga", 0.5, 0.5, 0.3719], ["Ga", 0.6667, 0.8333, 0.3719], ["Ga", 0.5, 0.0, 0.3719], ["Ga", 0.6667, 0.3333, 0.3719], ["Ga", 0.8333, 0.6667, 0.3719], ["Ga", 0.8333, 0.1667, 0.3719], ["N", 0.1667, 0.6667, 0.3585], ["N", 0.3333, 1.0, 0.3585], ["N", 0.1667, 0.1667, 0.3585], ["N", 0.3333, 0.5, 0.3585], ["N", 0.5, 0.8333, 0.3585], ["N", 0.5, 0.3333, 0.3585], ["N", 0.6667, 0.6667, 0.3585], ["N", 0.8333, 1.0, 0.3585], ["N", 0.6667, 0.1667, 0.3585], ["N", 0.8333, 0.5, 0.3585], ["N", 0.0, 0.8333, 0.3585], ["N", 1.0, 0.3333, 0.3585], ["H", 0.3333, 1.0, 0.337], ["H", 0.1667, 0.1667, 0.337], ["H", 0.3333, 0.5, 0.337], ["H", 0.5, 0.8333, 0.337], ["H", 0.6667, 0.6667, 0.337], ["H", 0.6667, 0.1667, 0.337], ["H", 0.8333, 0.5, 0.337], ["H", 0.0, 0.8333, 0.337], ["H", 1.0, 0.3333, 0.337], ["Ga", 0.0017, 0.5017, 0.0011], ["Ga", 0.1665, 0.8345, 0.0005], ["Ga", 0.998, 0.0035, 0.9997], ["Ga", 0.1685, 0.334, 0.0015], ["Ga", 0.3303, 0.6678, 0.0005], ["Ga", 0.3314, 0.1638, 0.9997], ["Ga", 0.5003, 0.5038, 0.9999], ["Ga", 0.6684, 0.8392, 1.0], ["Ga", 0.4957, 0.0008, 0.9993], ["Ga", 0.671, 0.3326, 0.996], ["Ga", 0.8298, 0.6654, 0.0015], ["Ga", 0.8373, 0.1712, 0.0001], ["N", 0.1662, 0.6681, 0.0143], ["N", 0.3319, 0.0001, 0.0143], ["N", 0.1671, 0.1666, 0.0142], ["N", 0.3343, 0.5029, 0.0138], ["N", 0.4989, 0.8353, 0.0129], ["N", 0.5036, 0.3353, 0.0107], ["N", 0.6651, 0.6706, 0.0137], ["N", 0.8323, 0.0026, 0.0139], ["N", 0.6663, 0.1675, 0.0123], ["N", 0.8319, 0.4973, 0.0131], ["N", 0.9977, 0.8345, 0.0127], ["N", 0.0024, 0.3362, 0.0144], ["Ga", 0.1668, 0.6668, 0.055], ["Ga", 0.3334, 0.0001, 0.0548], ["Ga", 0.1668, 0.1664, 0.0547], ["Ga", 0.3334, 0.5005, 0.0547], ["Ga", 0.5, 0.834, 0.0542], ["Ga", 0.5011, 0.3335, 0.0534], ["Ga", 0.6661, 0.6675, 0.0547], ["Ga", 0.8332, 0.0004, 0.0547], ["Ga", 0.6665, 0.1671, 0.0538], ["Ga", 0.8325, 0.4985, 0.0543], ["Ga", 0.0, 0.834, 0.0543], ["Ga", 0.0003, 0.3336, 0.0549], ["N", 0.0, 0.5, 0.0681], ["N", 0.1667, 0.8333, 0.0681], ["N", 0.0, 0.0, 0.0681], ["N", 0.1667, 0.3333, 0.0681], ["N", 0.3333, 0.6667, 0.0681], ["N", 0.3333, 0.1667, 0.0681], ["N", 0.5, 0.5, 0.0681], ["N", 0.6667, 0.8333, 0.0681], ["N", 0.5, 0.0, 0.0681], ["N", 0.6667, 0.3333, 0.0681], ["N", 0.8333, 0.6667, 0.0681], ["N", 0.8333, 0.1667, 0.0681], ["Ga", 0.0, 0.5, 0.1093], ["Ga", 0.1667, 0.8333, 0.1093], ["Ga", 0.0, 0.0, 0.1093], ["Ga", 0.1667, 0.3333, 0.1093], ["Ga", 0.3333, 0.6667, 0.1093], ["Ga", 0.3333, 0.1667, 0.1093], ["Ga", 0.5, 0.5, 0.1093], ["Ga", 0.6667, 0.8333, 0.1093], ["Ga", 0.5, 0.0, 0.1093], ["Ga", 0.6667, 0.3333, 0.1093], ["Ga", 0.8333, 0.6667, 0.1093], ["Ga", 0.8333, 0.1667, 0.1093], ["N", 0.1667, 0.6667, 0.1228], ["N", 0.3333, 1.0, 0.1228], ["N", 0.1667, 0.1667, 0.1228], ["N", 0.3333, 0.5, 0.1228], ["N", 0.5, 0.8333, 0.1228], ["N", 0.5, 0.3333, 0.1228], ["N", 0.6667, 0.6667, 0.1228], ["N", 0.8333, 1.0, 0.1228], ["N", 0.6667, 0.1667, 0.1228], ["N", 0.8333, 0.5, 0.1228], ["N", 0.0, 0.8333, 0.1228], ["N", 1.0, 0.3333, 0.1228], ["Ga", 0.1667, 0.6667, 0.164], ["Ga", 0.3333, 1.0, 0.164], ["Ga", 0.1667, 0.1667, 0.164], ["Ga", 0.3333, 0.5, 0.164], ["Ga", 0.5, 0.8333, 0.164], ["Ga", 0.5, 0.3333, 0.164], ["Ga", 0.6667, 0.6667, 0.164], ["Ga", 0.8333, 1.0, 0.164], ["Ga", 0.6667, 0.1667, 0.164], ["Ga", 0.8333, 0.5, 0.164], ["Ga", 0.0, 0.8333, 0.164], ["Ga", 1.0, 0.3333, 0.164], ["N", 0.0, 0.5, 0.1775], ["N", 0.1667, 0.8333, 0.1775], ["N", 0.0, 0.0, 0.1775], ["N", 0.1667, 0.3333, 0.1775], ["N", 0.3333, 0.6667, 0.1775], ["N", 0.3333, 0.1667, 0.1775], ["N", 0.5, 0.5, 0.1775], ["N", 0.6667, 0.8333, 0.1775], ["N", 0.5, 0.0, 0.1775], ["N", 0.6667, 0.3333, 0.1775], ["N", 0.8333, 0.6667, 0.1775], ["N", 0.8333, 0.1667, 0.1775], ["Ga", 0.0, 0.5, 0.2187], ["Ga", 0.1667, 0.8333, 0.2187], ["Ga", 0.0, 0.0, 0.2187], ["Ga", 0.1667, 0.3333, 0.2187], ["Ga", 0.3333, 0.6667, 0.2187], ["Ga", 0.3333, 0.1667, 0.2187], ["Ga", 0.5, 0.5, 0.2187], ["Ga", 0.6667, 0.8333, 0.2187], ["Ga", 0.5, 0.0, 0.2187], ["Ga", 0.6667, 0.3333, 0.2187], ["Ga", 0.8333, 0.6667, 0.2187], ["Ga", 0.8333, 0.1667, 0.2187], ["N", 0.1667, 0.6667, 0.2322], ["N", 0.3333, 1.0, 0.2322], ["N", 0.1667, 0.1667, 0.2322], ["N", 0.3333, 0.5, 0.2322], ["N", 0.5, 0.8333, 0.2322], ["N", 0.5, 0.3333, 0.2322], ["N", 0.6667, 0.6667, 0.2322], ["N", 0.8333, 1.0, 0.2322], ["N", 0.6667, 0.1667, 0.2322], ["N", 0.8333, 0.5, 0.2322], ["N", 0.0, 0.8333, 0.2322], ["N", 1.0, 0.3333, 0.2322], ["H", 0.3333, 1.0, 0.2536], ["H", 0.1667, 0.1667, 0.2536], ["H", 0.3333, 0.5, 0.2536], ["H", 0.5, 0.8333, 0.2536], ["H", 0.6667, 0.6667, 0.2536], ["H", 0.6667, 0.1667, 0.2536], ["H", 0.8333, 0.5, 0.2536], ["H", 0.0, 0.8333, 0.2536], ["H", 1.0, 0.3333, 0.2536], ["O", 0.8011, 0.6321, 0.63], ["O", 0.5039, 0.8105, 0.7201], ["O", 0.4884, 0.098, 0.6773], ["O", 0.0092, 0.2029, 0.9196], ["Ga", 0.6207, 0.1436, 0.9378], ["O", 0.2078, 0.3191, 0.6277], ["O", 0.6582, 0.2139, 0.8621], ["O", 0.1903, 0.3739, 0.8048], ["O", 0.4085, 0.9579, 0.7426], ["O", 0.3324, 0.6782, 0.9608], ["O", 0.857, 0.1918, 0.9617], ["Ti", 0.1791, 0.1953, 0.7818], ["Ti", 0.9996, 0.3272, 0.7863], ["O", 0.0245, 0.8489, 0.8675], ["Ga", 0.6782, 0.6785, 0.6522], ["O", 0.0249, 0.157, 0.6735], ["Ga", 0.1494, 0.2768, 0.8933], ["Ti", 0.3306, 0.9909, 0.6524], ["O", 0.7179, 0.8449, 0.6281], ["Ga", 0.1702, 0.6661, 0.9405], ["O", 0.7034, 0.0234, 0.6747], ["Ga", 0.3307, 0.4826, 0.6477], ["O", 0.1491, 0.4, 0.8667], ["O", 0.5334, 0.4725, 0.7169], ["Ga", 0.0144, 0.7101, 0.8435], ["O", 0.2382, 0.6687, 0.7289], ["O", 0.4738, 0.6241, 0.9118], ["O", 0.3703, 0.3355, 0.7796], ["O", 0.1081, 0.5112, 0.9144], ["O", 0.8018, 0.2219, 0.779], ["O", 0.2154, 0.031, 0.6739], ["O", 0.3407, 0.0987, 0.8571], ["O", 0.9896, 0.5282, 0.6267], ["O", 0.1152, 0.1167, 0.8163], ["O", 0.8564, 0.9053, 0.9119], ["O", 0.0194, 0.5047, 0.9619], ["O", 0.1916, 0.8257, 0.6291], ["Ga", 0.1594, 0.1553, 0.9446], ["Ti", 0.8057, 0.3391, 0.8416], ["O", 0.4698, 0.0972, 0.9105], ["O", 0.1537, 0.0002, 0.9197], ["Ti", 0.6417, 0.1028, 0.766], ["O", 0.8902, 0.8929, 0.7783], ["O", 0.6172, 0.9254, 0.7714], ["Ga", 0.3316, 0.9882, 0.7754], ["O", 0.8964, 0.6816, 0.8115], ["O", 0.7054, 0.0598, 0.9192], ["O", 0.0305, 0.2005, 0.7676], ["O", 0.6964, 0.3353, 0.63], ["Ti", 0.4031, 0.5306, 0.7981], ["Ti", 0.7888, 0.5253, 0.9358], ["O", 0.6951, 0.3262, 0.9551], ["O", 0.4773, 0.0181, 0.9611], ["O", 0.7994, 0.8534, 0.6755], ["O", 0.1655, 0.3245, 0.9628], ["Ti", 0.0233, 0.8442, 0.787], ["Ti", 0.7142, 0.5644, 0.7217], ["Ga", 0.7225, 0.5392, 0.7997], ["Ga", 0.5008, 0.7108, 0.946], ["Ga", 0.1524, 0.0209, 0.8479], ["Ga", 0.664, 0.1667, 0.6513], ["Ti", 0.6711, 0.8772, 0.6968], ["O", 0.3132, 0.3169, 0.6725], ["O", 0.0522, 0.7527, 0.76], ["O", 0.665, 0.8545, 0.9602], ["Ga", 0.824, 0.3363, 0.7127], ["O", 0.2975, 0.3079, 0.9155], ["O", 0.9858, 0.0259, 0.9617], ["O", 0.806, 0.1371, 0.6296], ["Ga", 0.3985, 0.7787, 0.7549], ["O", 0.6669, 0.1836, 0.7293], ["O", 0.1026, 0.1467, 0.8657], ["O", 0.4183, 0.6308, 0.7684], ["O", 0.4516, 0.9208, 0.8515], ["O", 0.2775, 0.6089, 0.6289], ["Ga", 0.4817, 0.0928, 0.7149], ["Ga", 0.506, 0.3067, 0.7642], ["Ga", 0.986, 0.8484, 0.9062], ["O", 0.7915, 0.9829, 0.7272], ["O", 0.9254, 0.5059, 0.8606], ["Ti", 0.8479, 0.0103, 0.6499], ["O", 0.6748, 0.4685, 0.7624], ["Ti", 0.4772, 0.0783, 0.8711], ["O", 0.5197, 0.7035, 0.6765], ["O", 0.3009, 0.1351, 0.9617], ["O", 0.232, 0.5051, 0.6801], ["O", 0.1405, 0.8801, 0.8196], ["Ti", 0.8301, 0.0176, 0.9346], ["O", 0.4219, 0.2082, 0.73], ["O", 0.0083, 0.0308, 0.6288], ["O", 0.7238, 0.7236, 0.7337], ["O", 0.937, 0.2851, 0.8264], ["O", 0.3035, 0.1186, 0.6276], ["O", 0.1719, 0.6832, 0.8507], ["Ti", 0.8322, 0.5044, 0.655], ["O", 0.7845, 0.6192, 0.9644], ["Ti", 0.3584, 0.6953, 0.6947], ["O", 0.7773, 0.3279, 0.6757], ["Ti", 0.7473, 0.8715, 0.7564], ["O", 0.4893, 0.5332, 0.9614], ["Ga", 0.0983, 0.5316, 0.8763], ["O", 0.5079, 0.5428, 0.6316], ["O", 0.3841, 0.6505, 0.8245], ["Ti", 0.4672, 0.4696, 0.9245], ["Ti", 0.2993, 0.9708, 0.935], ["O", 0.1934, 0.0316, 0.7726], ["O", 0.6307, 0.4771, 0.9155], ["O", 0.7304, 0.3932, 0.8163], ["O", 0.7361, 0.5709, 0.6799], ["Ga", 0.0225, 0.3454, 0.9455], ["Ga", 0.0551, 0.6043, 0.7424], ["O", 0.5091, 0.1524, 0.7818], ["Ti", 0.1778, 0.15, 0.6523], ["O", 0.2638, 0.8191, 0.9152], ["Ga", 0.3716, 0.3161, 0.7088], ["O", 0.0426, 0.4884, 0.7715], ["O", 0.9848, 0.3328, 0.7159], ["O", 0.8733, 0.5147, 0.7255], ["O", 0.5751, 0.5642, 0.8074], ["O", 0.3063, 0.7978, 0.6731], ["O", 0.2122, 0.2957, 0.7248], ["O", 0.3359, 0.833, 0.7901], ["O", 0.4997, 0.0316, 0.6294], ["O", 0.177, 0.8206, 0.9624], ["Ga", 0.0935, 0.2627, 0.8372], ["O", 0.0074, 0.6087, 0.6736], ["Ti", 0.1467, 0.6575, 0.6483], ["Ti", 0.3367, 0.7791, 0.8289], ["Ti", 0.113, 0.3159, 0.6976], ["O", 0.9348, 0.6656, 0.9166]]}, "definitions": "The barrier for holes is the channel's valence edge less the insulator's, and that for electrons is the insulator's conduction edge less the channel's. By our own rule, the glass's valence edge passes over one filled level for every 20 anions, which in oxides usually puts it 0.2 to 0.7 eV under the highest, and with nitrogen can put it further. Its conduction edge passes over up to as many empty levels that are spread over fewer than ten atoms.", "run_times": ["r²SCAN and HSE06 on the channel's crystal (4 atoms): 11 s on 16 vCPUs (Intel Xeon).", "melt, quench and vibrations of the glass with PET-MAD, 6 runs (110 atoms): 2,395 to 4,242 s each on 4 vCPUs (AMD EPYC).", "r²SCAN relaxation of the glass in the DFT code, 6 runs (110 atoms): 220 to 949 s each on 16 vCPUs (AMD EPYC, Intel Xeon).", "levels of the glass in the DFT code, once with HSE06 and twice with dielectric-dependent PBE0, 6 runs (110 atoms): 337 to 811 s each on 16 vCPUs (AMD EPYC, Intel Xeon).", "melt and quench of the insulator on the channel with PET-MAD, 10 runs (298 atoms): 1,313 to 3,995 s each on 16 vCPUs (AMD EPYC).", "r²SCAN relaxation of the stack in the DFT code, 10 runs (388 atoms): 350 to 1,284 s each on 16 vCPUs (AMD EPYC, Intel Xeon)."]}